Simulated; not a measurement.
{"formula": "Sn3SbF9", "space_group": "Pbcm", "property": "orbital make-up of the electronic states", "method": {"name": "r²SCAN, with Löwdin's projections of the states", "program": "our DFT code", "known_error": "In our tests on 61 crystals, our DFT code and VASP agreed within 0.05 eV on a centre and 1 point on a share nine times in ten, but another choice of orbitals often changes a share by 10 to 60% of itself, and typically moves a centre by 0.1 eV, or by 0.3 for an early metal's d and 0.7 for a metal's p."}, "notes": ["Our DFT code projects the states on free atoms' orbitals, made orthogonal by Löwdin's method, and our own script averages over energy, so counts and shares are approximate.", "A shell's centre is the mean energy of the middle 80% of its filled states, over all its element's atoms, and its marks are the means around their 10% and 90% points. Its count includes its share of the bonds, so a formally empty shell has one too.", "What a shell has below the lowest energy that is counted, as in the 2s bands of N, O and F, is left out, so its count can be short.", "Energies are from the valence-band top, and states are counted down to −12 eV, or −17 for Sn 5s and Sb 5s. A shell may have gaps between its marks, so its centre is a mean and needn't be a level. Weight in a distant band can pull a mark far out, and the centre too.", "The shares of the highest filled and the lowest empty state are means over any states that are degenerate with them. Those within 0.3 eV can differ, since a flatter band nearby can outweigh that state.", "The rest of the states lies in shells that aren't named, such as most elements' outer s, or in no orbital, as between the atoms.", "These states are calculated without spin–orbit coupling, which would split Sb 5p and Sn 5p.", "The remaining notes are on the crystal's structure and ground state.", "The gap of a halide in r²SCAN is typically 25 to 35% too narrow, by our tests."], "values": {"filled_shells": {"Sn 5s": {"electrons_per_atom": 1.7, "centre_eV": -3.01, "lower_mark_eV": -7.4, "upper_mark_eV": -0.4}, "Sn 5p": {"electrons_per_atom": 0.9, "centre_eV": -3.25, "lower_mark_eV": -5.6, "upper_mark_eV": -0.4}, "Sb 5s": {"electrons_per_atom": 1.6, "centre_eV": -5.83, "lower_mark_eV": -9.1, "upper_mark_eV": -1.0}, "Sb 5p": {"electrons_per_atom": 1.2, "centre_eV": -4.38, "lower_mark_eV": -6.4, "upper_mark_eV": -1.0}, "F 2p": {"electrons_per_atom": 5.6, "centre_eV": -4.05, "lower_mark_eV": -6.2, "upper_mark_eV": -2.7}}, "shares_within_0.3_eV_of_the_valence_band_top_percent": {"Sn 5s": 46, "F 2p": 28, "Sn 5p": 17, "Sb 5s": 5, "Sb 5p": 3, "the rest": 1}, "shares_within_0.3_eV_of_the_conduction_band_bottom_percent": {"Sn 5p": 51, "Sb 5p": 26, "F 2p": 11, "Sb 5s": 1, "Sn 5s": 1, "the rest": 11}, "shares_of_the_highest_filled_state_percent": {"Sn 5s": 44, "F 2p": 25, "Sn 5p": 18, "Sb 5s": 8, "Sb 5p": 5, "the rest": 1}, "shares_of_the_lowest_empty_state_percent": {"Sn 5p": 51, "Sb 5p": 26, "F 2p": 12, "Sb 5s": 1, "the rest": 11}}, "structure": {"cell": {"a": 4.699, "b": 9.237, "c": 20.9}, "sites": [["Sn", "4c", 0.056, 0.25, 0], ["Sn", "8e", 0.4845, 0.5138, 0.1206], ["Sb", "4d", 0.0644, 0.7465, 0.25], ["F", "4d", 0.173, 0.4184, 0.25], ["F", "8e", 0.1979, 0.0432, 0.0519], ["F", "8e", 0.2154, 0.172, 0.1854], ["F", "8e", 0.2276, 0.6305, 0.6597], ["F", "8e", 0.3847, 0.1781, 0.5605]], "relaxed_in": "r²SCAN", "starting_structure": "a calculated one from the Materials Project"}, "ground_state": {"method": "r²SCAN", "program": "our DFT code", "energy_above_hull_meV_per_atom": 2, "magnetic_order": "none"}, "run_times": {"this_property": ["Our DFT code, r²SCAN single point with density of states (52 atoms, 54 k-points, 216-point k-mesh for the density of states): 2.6 min on 16 vCPUs (AMD EPYC)."]}}